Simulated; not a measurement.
{"formula": "Pd4Ag3Au4", "space_group": "Immm", "property": "orbital make-up of the electronic states", "method": {"name": "r²SCAN, with Löwdin's projections of the states", "program": "our DFT code", "known_error": "In our tests on 61 crystals, our DFT code and VASP agreed within 0.05 eV on a centre and 1 point on a share nine times in ten, but another choice of orbitals often changes a share by 10 to 60% of itself, and typically moves a centre by 0.1 eV, or by 0.3 for an early metal's d and 0.7 for a metal's p."}, "notes": ["Our DFT code projects the states on free atoms' orbitals, made orthogonal by Löwdin's method, and our own script averages over energy, so counts and shares are approximate.", "A shell's centre is the mean energy of the middle 80% of its filled states, over all its element's atoms, and its marks are the means around their 10% and 90% points. Its count includes its share of the bonds, so a formally empty shell has one too.", "Energies are from the Fermi level, and states are counted down to −12 eV. A shell may have gaps between its marks, so its centre is a mean and needn't be a level. Weight in a distant band can pull a mark far out, and the centre too.", "Densities of states are of both spins, and are converged to about 5%, except beside narrow peaks and in dips. Those at the Fermi level are averaged over about 0.1 eV, so beside a steep edge they take in its tail.", "The rest of the states lies in shells that aren't named, such as most elements' outer s, or in no orbital, as between the atoms. Most metals' empty p shells aren't projected on, so their neighbours' counts and shares take in part of that weight.", "These states are calculated without spin–orbit coupling, which would split Au 5d."], "structure": {"cell": {"a": 2.816, "b": 4.701, "c": 27.651}, "sites": [["Pd", "4i", 0, 0, 0.0879], ["Pd", "4i", 0, 0, 0.2644], ["Ag", "2b", 0, 0.5, 0.5], ["Ag", "4j", 0.5, 0, 0.3541], ["Au", "4i", 0, 0, 0.445], ["Au", "4j", 0.5, 0, 0.1773]], "relaxed_in": "r²SCAN", "starting_structure": "a calculated one from the Alexandria database"}, "values": {"filled_shells": {"Pd 4d": {"electrons_per_atom": 9.4, "centre_eV": -2.07, "lower_mark_eV": -4.6, "upper_mark_eV": -0.6}, "Ag 4d": {"electrons_per_atom": 9.9, "centre_eV": -4.39, "lower_mark_eV": -5.8, "upper_mark_eV": -2.5}, "Au 5d": {"electrons_per_atom": 9.8, "centre_eV": -4.06, "lower_mark_eV": -5.7, "upper_mark_eV": -1.8}}, "states_at_the_fermi_level_per_eV_per_atom": 0.36, "mean_states_per_eV_per_atom_in_ranges_from_the_fermi_level": {"−1.5 to 0 eV": 1.23, "−0.3 to 0 eV": 0.49, "0 to 0.3 eV": 0.31, "0 to 1.5 eV": 0.28}, "shares_at_the_fermi_level_percent": {"Pd 4d": 51, "Au 5d": 9, "Ag 4d": 3, "the rest": 37}, "states_at_the_fermi_level_per_eV_per_atom_of_its_element": {"Pd 4d": 0.5, "Ag 4d": 0.043, "Au 5d": 0.085}}, "ground_state": {"method": "r²SCAN", "program": "our DFT code", "energy_above_hull_meV_per_atom": 40, "magnetic_order": "none"}, "notes_on_the_results": {"notes": ["Within 1.5 eV of the Fermi level the density of states, per eV and atom and averaged over about 0.1 eV, is highest (1.93) at −1.25 eV. Within 1.5 eV of the Fermi level it is lowest (0.25) at +1.35 eV."]}, "run_times": {"this_property": ["Our DFT code, r²SCAN single point with density of states (11 atoms, 13×13×13 k-mesh, 23×23×23 k-mesh for the density of states): 2.3 min on 16 vCPUs (AMD EPYC)."]}}